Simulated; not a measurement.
{"formula": "K2Cr2VS6", "space_group": "C2/m", "property": "magnetic ground state among collinear orders", "method": {"name": "r²SCAN", "program": "dft", "known_error": "On insulators without a U in our tests, it told rightly whether a magnet has a net moment or is an antiferromagnet in 124 of 135, missed measured ordered moments by 0.4 μB on average, and gave an order to 9 of 22 that really have none. Its competing phases and elements may have used any of our builds. Put on one zero, their energies agreed within 0.13 meV per atom in nine of ten, but about one magnetic run in fifty ended in another state."}, "notes": ["The moments are spins alone, and a site's is that within a sphere whose radius is about 0.4 of its atom's shortest bond.", "A label such as S1 counts that element's sites, in the structure's order."], "caution": "Some of these results are doubtful; see the notes after them.", "values": {"magnetic_order": "ferromagnetic", "kind_of_order_is_decided_in_this_method": false, "net_moment_μB_per_formula_unit": 7.0, "magnetisation_T": 0.34, "site_moments_μB": {"Cr": 2.76, "V": 1.16, "S1": -0.07, "S2": -0.07}, "list_of_orders": [{"order": "parallel spins", "energy_meV_per_magnetic_atom": 0}, {"order": "spins opposed in none of the Cr–V pairs at 3.48 Å, none of the Cr–Cr pairs at 3.51 Å and all at 7.64 Å", "energy_meV_per_magnetic_atom": 0.2}, {"order": "spins opposed in half of the Cr–V pairs at 3.48 Å, 1/4 of the Cr–Cr pairs at 3.51 Å and 1/4 at 7.64 Å", "energy_meV_per_magnetic_atom": 14.2}, {"order": "spins opposed in all of the Cr–V pairs at 3.48 Å, all of the Cr–Cr pairs at 3.51 Å and none at 7.64 Å", "energy_meV_per_magnetic_atom": 19.2}]}, "structure": {"cell": {"a": 6.132, "b": 10.495, "c": 7.651, "beta": 105.45}, "sites": [["K", "4g", 0, 0.1671, 0], ["Cr", "4h", 0, 0.3314, 0.5], ["V", "2c", 0, 0, 0.5], ["S", "4i", 0.2759, 0, 0.3236], ["S", "8j", 0.2278, 0.164, 0.6784]], "relaxed_in": "r²SCAN", "starting_structure": "a calculated one from the Alexandria database"}, "ground_state": {"method": "r²SCAN", "program": "dft", "energy_above_hull_meV_per_atom": 43}, "notes_on_the_results": {"notes": ["By their coarse meshes of k-points, the list's energies can be several meV off.", "The magnetic order is undecided, since the lowest states are too close to rank with confidence. One of them has opposed spins and no net moment, and the values are for another.", "This is the lowest state found from 14 collinear starts. The list's distances and energies, per Cr or V atom, are from rougher runs with fewer k-points, on the structure relaxed from parallel spins. With the full k-points, and relaxed only where that promised a gain, the best other state lies 0.2 meV per Cr or V atom higher. The list leaves out further states, from +18.6 up.", "Calculated moments can open a gap as narrow as this crystal's in one that is really a metal, as r²SCAN's do in TaSe₂, though a real gap may also be wider."]}}